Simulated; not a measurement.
{"formula": "Y3ZrO6", "space_group": "R-3", "property": "dielectric response", "method": {"name": "r²SCAN perturbation theory, at 0 K", "program": "dft", "known_error": "In our tests against measurements, in r²SCAN, electronic permittivities over 5, in transition metals' compounds, were typically 16% too high (12 crystals)."}, "notes": ["The indices and the reflectance, at normal incidence, hold well below the gap and above the vibrations, and the polarisability is by Clausius and Mossotti's relation. A single permittivity is a mean over directions, and the single index and the reflectance follow from the mean electronic permittivity. The principal indices are listed lowest first, and the birefringence is their spread.", "Tensors have x along a and y in the plane of a and b, and a Born tensor is that of the atom at its site's listed position, with a row for each direction of the field. An element's sites are numbered in the structure's order.", "The listed frequencies are harmonic, at Γ and transverse, with each degenerate set given once, and a negative one is imaginary. Stability away from Γ wasn't calculated."], "caution": "Some of these results are doubtful; see the notes after them.", "values": {"static_permittivity": null, "electronic_permittivity": 6.61, "ionic_permittivity": null, "refractive_index": 2.57, "principal_refractive_indices": [2.238, 2.238, 3.134], "birefringence": 0.896, "reflectance_below_the_gap": 0.194, "electronic_polarisability_Å3_per_formula_unit": 22.5, "static_permittivity_tensor": null, "electronic_permittivity_tensor": [[5.01, 0, 0], [0, 5.01, 0], [0, 0, 9.82]], "born_charges_e": [{"site": "Y", "mean": 4.02, "tensor": [[3.61, -0.04, 0.21], [-0.02, 3.61, -0.31], [0.91, -2.61, 4.83]]}, {"site": "Zr1", "mean": 5.74, "tensor": [[4.46, 0.08, 0], [-0.08, 4.46, 0], [0, 0, 8.29]]}, {"site": "Zr2", "mean": 0.6, "tensor": [[3.54, 0.22, 0], [-0.22, 3.54, 0], [0, 0, -5.26]]}, {"site": "O1", "mean": -2.06, "tensor": [[-2.11, 0.04, 0.34], [0.12, -2.52, 0.1], [0.02, 2.06, -1.55]]}, {"site": "O2", "mean": -3.01, "tensor": [[-2.27, 0.32, -0.1], [0.32, -2.98, 0.33], [0.25, -0.27, -3.78]]}], "infrared_active_frequencies_cm-1": [-175, 104, 124, 140, 163, 231, 251, 259, 274, 296, 308, 326, 335, 364, 369, 375, 440, 467, 533, 561], "permittivity_that_each_adds": null, "other_optical_frequencies_cm-1": [134, 150, 174, 197, 237, 261, 275, 316, 325, 337, 369, 385, 419, 440, 492, 522, 585, 699], "highest_polar_longitudinal_frequency_cm-1": 608}, "structure": {"cell": {"a": 9.476, "c": 11.17}, "sites": [["Y", "18f", 0.0368, 0.256, 0.2166], ["Zr", "3a", 0, 0, 0], ["Zr", "3b", 0, 0, 0.5], ["O", "18f", 0.0289, 0.2278, 0.4151], ["O", "18f", 0.032, 0.1871, 0.8849]], "relaxed_in": "r²SCAN", "starting_structure": "a calculated one from the Alexandria database"}, "ground_state": {"method": "r²SCAN", "program": "dft", "energy_above_hull_meV_per_atom": 88, "magnetic_order": "none"}, "notes_on_the_results": {"notes": ["The least direct gap is only 0.77 eV in r²SCAN, whose gaps are usually too narrow, so the electronic permittivity and the figures that follow from it may be too large. In our tests r²SCAN's ε∞ was 7% above measurement in GaAs, but 29% in Cu₂O, whose band edge has d states.", "The static permittivity is too unsure to count as a result. A vibration at Γ is imaginary, at 175i cm⁻¹, so in r²SCAN the crystal would distort, unless zero-point motion or heat holds it. The ions' response holds only at a minimum. Moving the atoms along the vibration at 175i cm⁻¹ would lower the space group to R3. From the electrons and the real vibrations alone, the static permittivity would be 14.2 in the plane of a and b and 23.4 along c, with a mean of 17.3.", "The lowest optical vibration's kinetic energy is 47% Zr, 33% Y and 20% O, and the highest one's 99% O.", "By site, the lowest vibration's kinetic energy is 47% Zr2, 33% Y and 11% O2.", "With so narrow a gap the electronic permittivity can be far off.", "The structure's symmetry forbids piezoelectricity.", "The remaining notes are on the crystal's structure and ground state.", "In r²SCAN, a gap as narrow as this crystal's is often half the real one, or less."]}, "run_times": {"this_property": ["r²SCAN DFPT Γ-point phonons, permittivity and Born charges with their ground state (20 atoms, 128 k-points, further k-points of its own for the field's response): 95 s on 16 vCPUs (AMD EPYC)."]}}